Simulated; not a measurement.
{"formula": "La3Ni6P5", "space_group": "Pmmn", "property": "Bader charges", "method": {"name": "r²SCAN, with Bader's analysis of the density", "program": "our DFT code", "known_error": "In our tests on over 100 crystals, our DFT code's and VASP's mean charges of an element differed by 0.01 e in the median, and by about 0.3 e at most, in perchlorates, where our DFT code's match a calculation with all the electrons."}, "notes": ["Sites are numbered by element in the order of the structure's list, and are given only where an element's atoms differ by 0.05 e or more.", "A Bader charge is not an oxidation state: in a salt it's usually smaller, and in an alloy it also counts how the atoms share the space.", "Our own script averages the atoms' charges, and gives any maximum of the density on a bond between two like atoms of a non-metal or metalloid to those atoms.", "Electrons between the atoms, as in an electride, count as an atom's unless the density has a maximum there."], "values": {"mean_charges_e": {"La": 1.53, "Ni": -0.03, "P": -0.89}, "charges_of_unlike_sites_e": {"Ni1": -0.06, "Ni2": 0.01, "Ni3": 0.04, "Ni4": -0.08, "P1": -0.99, "P2": -0.82, "P3": -0.9}, "mean_basin_volumes_Å3": {"La": 19.6, "Ni": 12.2, "P": 18.2}}, "structure": {"origin_choice": 2, "cell": {"a": 3.889, "b": 11.83, "c": 9.712}, "sites": [["La", "2a", 0.25, 0.25, 0.25], ["La", "4e", 0.25, 0.5932, 0.2438], ["Ni", "2b", 0.25, 0.75, -0.0008], ["Ni", "2b", 0.25, 0.75, 0.5148], ["Ni", "4e", 0.25, 0.0765, 0.4918], ["Ni", "4e", 0.25, 0.5649, 0.8879], ["P", "2a", 0.25, 0.25, 0.5998], ["P", "4e", 0.25, 0.1106, 0.9987], ["P", "4e", 0.25, 0.5777, 0.636]], "relaxed_in": "r²SCAN", "starting_structure": "a calculated one from the Alexandria database"}, "ground_state": {"method": "r²SCAN", "program": "our DFT code", "energy_above_hull_meV_per_atom": 87, "magnetic_order": "none"}, "run_times": {"this_property": ["Our DFT code, r²SCAN single point with Bader charges (28 atoms, 216 k-points): 68 s on 16 vCPUs (Intel Xeon)."]}}